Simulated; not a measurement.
{"formula": "YRu4B4", "space_group": "I4_1/acd", "property": "relaxed structure and formation energy", "method": {"name": "r²SCAN", "program": "dft", "known_error": "On alloys and other crystals with few anions or none in our tests, it missed measured formation enthalpies by 0.05 eV per atom and volumes by 1.5% on average. Its competing phases and elements may have used one too. Put on one zero, their energies agreed within 0.13 meV per atom in nine of ten, but about one magnetic run in fifty ended in another state."}, "notes": ["A learned potential took the relaxation's first steps, and DFT finished it. No distortion of lower symmetry was looked for, except any that an order of spins or orbitals brings, so the crystal may be unstable against one.", "The hull is built from a list of measured and predicted phases of these elements, in the same method. Most of those were relaxed by a learned potential and then loosely by DFT, which in a few left the potential's cell as it was.", "In our tests the cohesive energies of 22 transition metals missed by 0.4 eV per atom on average, and a compound carries its elements' errors in proportion.", "The states at the Fermi level are averaged over about 0.1 eV.", "The formation energy is relative to hcp Y (ferromagnetic in r²SCAN, unlike the real metal; the moments lower it by about 40 meV per atom), hcp Ru and α-rhombohedral B."], "values": {"formation_energy_eV_per_atom": -0.531, "energy_above_hull_meV_per_atom": 0, "cohesive_energy_eV_per_atom": 6.54, "band_gap_eV": 0.0, "states_at_fermi_level_per_eV_per_atom": 0.77, "unenhanced_sommerfeld_coefficient_mJ_per_K2_per_mol_of_atoms": 1.81, "density_g_per_cm3": 8.57, "volume_Å3_per_atom": 11.55, "magnetic_order": "none", "dimensions_of_bonding": 3, "is_polar": false, "nearest_neighbours_Å": {"B–B": 1.8, "Ru–B": 2.12, "Y–Ru": 2.91}, "neighbours": {"Y": "12 Ru (4 at 2.91, 4 at 3.15 and 4 at 3.21 Å) and 12 B (4 at 2.96, 4 at 3.01 and 4 at 3.19 Å)", "Ru": "5 B at 2.12 to 2.28 Å, 6 Ru at 2.70 to 3.10 Å and 3 Y (1 at 2.91, 1 at 3.15 and 1 at 3.21 Å)", "B": "1 B at 1.80 Å, 5 Ru at 2.12 to 2.28 Å and 3 Y (1 at 2.96, 1 at 3.01 and 1 at 3.19 Å)"}, "lowest_mixture_of_other_formulas": [{"formula": "YRu2B2", "space_group": "Fddd", "share_of_atoms": 0.556, "formation_energy_eV_per_atom": -0.617, "structure_is_by_analogy": true}, {"formula": "RuB", "space_group": "P-6m2", "share_of_atoms": 0.444, "formation_energy_eV_per_atom": -0.356, "structure_is_by_analogy": true}], "energy_above_that_mixture_meV_per_atom": -30}, "measured": ["Measured at an unlisted temperature: a = 7.448 Å and c = 15.000 Å (Shelton et al., Physical Review B, 1983; COD 1511513). The relaxed volume is 0.1% smaller. In the measured cell, the relaxed fractional coordinates put every atom within 0.04 Å of its measured place.", "The measured superconducting critical temperature is 1.4 K (quoted by Buzea and Yamashita, arXiv:cond-mat/0108265, 2001).", "Measured: band gap 0 eV (tI72 (B4LuRu4 type), a metal, no gap).", "Measured: volume 11.56 Å³/atom (diffraction)."], "structure": {"origin_choice": 2, "cell": {"a": 7.447, "c": 14.992}, "sites": [["Y", "8b", 0, 0.25, 0.125], ["Ru", "32g", 0.1153, 0.102, 0.4366], ["B", "32g", 0.1413, 0.0829, 0.2937]], "relaxed_in": "r²SCAN", "before_relaxation": {"source": "a measured one from the Crystallography Open Database", "space_group": "I4_1/acd", "origin_choice": 2, "cell": {"a": 7.448, "c": 15}, "sites": [["Y", "8b", 0, 0.25, 0.125], ["Ru", "32g", 0.1154, 0.1017, 0.4369], ["B", "32g", 0.145, 0.084, 0.293]]}}, "notes_on_the_results": {"notes": ["Another structure of this formula, one built by analogy with a form of LaRu₄B₄, in space group P4_2/n, lies 7 meV per atom above the crystal.", "The relaxed crystal is itself among the listed phases, one from the Materials Project, and the Materials Project or the COD lists a sample in its space group.", "No lower state came from starting with parallel or opposed spins."]}, "run_times": {"relaxation_and_ground_state": ["The learned potential PET-MAD, first guess at the structure, which DFT may not use (36 atoms): 17 s on 4 vCPUs (AMD EPYC).", "r²SCAN single point, 2 runs (36 atoms): 18 s (75 k-points, light settings) and 36 s (3×3×3 k-mesh, spin-polarised) on 4 vCPUs (AMD EPYC).", "r²SCAN single point, 11 runs: from 11 s (36 atoms, 75 k-points, spin-polarised, light settings) to 1.8 min (72 atoms, 64 k-points, spin-polarised, light settings) on 16 vCPUs (AMD EPYC), summing to 5.2 min.", "r²SCAN relaxation (36 atoms, 5×5×5 k-mesh, 5 steps): 45 s on 16 vCPUs (Intel Xeon).", "r²SCAN single point with band energies (36 atoms, 147 k-points, bands at 70 k-points): 33 s on 16 vCPUs (AMD EPYC).", "Together these used 1.8 vCPU-hours."]}}